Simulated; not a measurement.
{"formula": "La2Pt3GeSi4", "space_group": "P-4m2", "property": "relaxed structure and formation energy", "method": {"name": "r²SCAN", "program": "dft", "known_error": "On alloys and other crystals with few anions or none in our tests, it missed measured formation enthalpies by 0.05 eV per atom and volumes by 1.5% on average. Its competing phases and elements may have used one too. Put on one zero, their energies agreed within 0.13 meV per atom in nine of ten, but about one magnetic run in fifty ended in another state."}, "notes": ["A learned potential took the relaxation's first steps, and DFT finished it. No distortion of lower symmetry was looked for, except any that an order of spins or orbitals brings, so the crystal may be unstable against one.", "The values with spin–orbit coupling rest on a further run, with no atom moved. All the others leave it out.", "The hull is built from a list of measured and predicted phases of these elements, in the same method. Most of those were relaxed by a learned potential and then loosely by DFT, which in a few left the potential's cell as it was.", "In our tests the cohesive energies of 22 transition metals missed by 0.4 eV per atom on average, and a compound carries its elements' errors in proportion.", "The states at the Fermi level are averaged over about 0.1 eV.", "A label such as Pt1 counts that element's sites, in the structure's order.", "The formation energy is relative to double hcp La, fcc Pt, diamond Ge and diamond Si.", "Our list of phases has no other structure of this formula, so none was compared."], "values": {"formation_energy_eV_per_atom": -1.03, "energy_above_hull_meV_per_atom": 20, "cohesive_energy_eV_per_atom": 5.78, "band_gap_eV": 0.0, "states_at_fermi_level_per_eV_per_atom": 0.3, "unenhanced_sommerfeld_coefficient_mJ_per_K2_per_mol_of_atoms": 0.72, "density_g_per_cm3": 9.41, "volume_Å3_per_atom": 18.49, "magnetic_order": "none", "formation_energy_with_spin_orbit_eV_per_atom": -1.023, "band_gap_with_spin_orbit_eV": 0.0, "states_at_fermi_level_with_spin_orbit_per_eV_per_atom": 0.28, "dimensions_of_bonding": 3, "is_polar": false, "nearest_neighbours_Å": {"Pt–Si": 2.43, "Ge–Si": 2.54, "La–Si": 3.25}, "neighbours": {"La": "8 Si (4 at 3.25 and 4 at 3.29 Å), 6 Pt (2 at 3.30 and 4 at 3.32 Å) and 2 Ge at 3.30 Å [1 more Si at 3.79 Å]", "Pt1": "4 Si at 2.54 Å, 4 Ge at 3.07 Å and 4 La at 3.30 Å", "Pt2": "5 Si (1 at 2.43 and 4 at 2.46 Å) and 4 La at 3.32 Å", "Ge": "4 Si at 2.54 Å, 4 Pt at 3.07 Å and 4 La at 3.30 Å", "Si1 and Si2": "4 Pt at 2.46 Å, 4 Si at 3.07 Å and 4 La at 3.25 Å", "Si3": "3 Pt (1 at 2.43 and 2 at 2.54 Å), 2 Ge at 2.54 Å and 4 La at 3.29 Å [1 more La at 3.79 Å]"}, "shortest_distances_of_other_pairs_Å": {"Pt–Pt": 3.85}, "lowest_mixture_of_other_formulas": [{"formula": "La2Pt3Si5", "space_group": "Ibam", "share_of_atoms": 0.5, "formation_energy_eV_per_atom": -1.063, "structure_is_by_analogy": true}, {"formula": "LaPt2Si2", "space_group": "P4/nmm", "share_of_atoms": 0.25, "formation_energy_eV_per_atom": -1.189, "structure_is_from": "the Materials Project"}, {"formula": "LaPtGeSi", "space_group": "Cmcm", "share_of_atoms": 0.2, "formation_energy_eV_per_atom": -1.107, "structure_is_from": "OQMD"}, {"formula": "Ge", "share_of_atoms": 0.05}], "energy_above_that_mixture_meV_per_atom": 20}, "structure": {"cell": {"a": 4.345, "c": 9.794}, "sites": [["La", "2g", 0, 0.5, 0.253], ["Pt", "1a", 0, 0, 0], ["Pt", "2g", 0, 0.5, 0.6183], ["Ge", "1b", 0.5, 0.5, 0], ["Si", "1c", 0.5, 0.5, 0.5], ["Si", "1d", 0, 0, 0.5], ["Si", "2g", 0, 0.5, 0.8663]], "relaxed_in": "r²SCAN", "before_relaxation": {"source": "a calculated one from the Alexandria database", "space_group": "P-4m2", "cell": {"a": 4.368, "c": 9.809}, "sites": [["La", "2g", 0, 0.5, 0.2534], ["Pt", "1a", 0, 0, 0], ["Pt", "2g", 0, 0.5, 0.6178], ["Ge", "1b", 0.5, 0.5, 0], ["Si", "1c", 0.5, 0.5, 0.5], ["Si", "1d", 0, 0, 0.5], ["Si", "2g", 0, 0.5, 0.8652]]}}, "notes_on_the_results": {"notes": ["No lower state came from starting with parallel spins."]}, "run_times": {"relaxation_and_ground_state": ["The learned potential PET-MAD, first guess at the structure, which DFT may not use (10 atoms): 23 s on 4 vCPUs (AMD EPYC).", "r²SCAN single point, 5 runs (10 atoms): from 13 s (192 k-points, light settings) to 29 s (486 k-points) on 4 vCPUs (AMD EPYC), summing to 97 s.", "r²SCAN relaxation (10 atoms, 196 k-points, 4 steps): 19 s on 4 vCPUs (AMD EPYC).", "r²SCAN relaxation (10 atoms, 486 k-points, 4 steps): 13 s on 16 vCPUs (AMD EPYC).", "r²SCAN single point with band energies (10 atoms, 256 k-points, bands at 126 k-points): 14 s on 16 vCPUs (AMD EPYC).", "r²SCAN single point with density of states (10 atoms, 147 k-points, 1,176-point k-mesh for the density of states): 32 s on 4 vCPUs (AMD EPYC).", "r²SCAN+SOC single point with density of states (10 atoms, 147 k-points, 1,176-point k-mesh for the density of states): 48 s on 16 vCPUs (AMD EPYC).", "Together these used 31 vCPU-minutes."]}}